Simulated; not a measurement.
{"formula": "LiC5H3O4N2·H2O", "space_group": "P1", "property": "phonon spectrum", "method": {"name": "harmonic phonons by finite displacements in r²SCAN+rVV10", "program": "The DFT code for the forces and phonopy 4.13 for the interpolation, with our own scripts for the force constants and sums", "known_error": "In our tests of r²SCAN on insulators without moments, the highest optical frequency at Γ, without any longitudinal shift, was typically 1.3% from the measured one (91 crystals) and the entropy at 298 K 1.2% (62), with nine in ten within about 6 and 4%, but one soft polar mode was 30% too low."}, "notes": ["The force constants are from frozen waves at 8 distinct wavevectors, on a superlattice that is at least 9 Å across.", "The LO–TO splitting is from Born charges and ε∞ found by perturbation theory with r²SCAN.", "The optical frequencies at Γ are without the shift of the longitudinal modes.", "The sums over the modes are given whether or not the crystal survives to each temperature, and leave out anharmonicity and thermal expansion.", "An instability between the calculated wavevectors could be missed, as could a weak one to a uniform strain.", "The Debye temperature is that of a Debye spectrum with the same mean frequency, and can lie far from the usual one, which rests on the sound waves.", "The dispersion's lines are in the reciprocal axes of the conventional cell, and run from Γ up to the wave that doubles the primitive cell. A point with * is interpolated, which is least sure for the lowest branches, and can make a real mode imaginary. At ζ = 0 the longitudinal modes have their shift for that direction. On a superlattice under 10 Å across, a low mode with * can be off by half or more, as one was in our test of HfVGe. Here the interpolation may well make the lowest modes too soft.", "Wavevectors q are in the reciprocal axes of the conventional cell.", "The remaining notes are on the crystal's structure and ground state.", "The gap in r²SCAN+rVV10 is typically 20 to 30% too narrow, by our tests."], "caution": "Some of these results are doubtful; see the notes after them.", "values": {"has_imaginary_modes": false, "highest_frequency_cm-1": 3571, "optical_frequencies_at_gamma_cm-1": [93, 110, 128, 144, 162, 195, 215, 223, 240, 263, 281, 364, 394, 424, 458, 466, 528, 547, 573, 579, 624, 662, 703, 744, 757, 786, 790, 809, 864, 895, 923, 952, 1030, 1070, 1143, 1257, 1334, 1393, 1440, 1469, 1533, 1632, 1636, 1668, 1703, 1741, 3120, 3219, 3223, 3394, 3557], "highest_longitudinal_frequency_at_gamma_cm-1": 3571, "frequencies_at_zone_boundary_cm-1": {"q = (0, 0, 1/2)": [41, 52, 67, 106, 124, 129, 142, 186, 193, 208, 222, 235, 251, 284, 371, 392, 429, 442, 477, 527, 552, 574, 587, 632, 670, 709, 736, 760, 780, 799, 816, 863, 895, 923, 952, 1032, 1067, 1146, 1257, 1330, 1393, 1443, 1477, 1538, 1631, 1661, 1694, 1702, 1772, 3121, 3220, 3245, 3411, 3558], "q = (1/2, 1/2, 1/2)": [41, 51, 86, 105, 115, 117, 134, 153, 191, 216, 224, 239, 249, 286, 363, 398, 425, 465, 469, 523, 549, 569, 586, 634, 662, 704, 722, 764, 781, 796, 811, 867, 895, 931, 951, 1028, 1069, 1144, 1258, 1333, 1398, 1446, 1475, 1536, 1626, 1631, 1684, 1710, 1748, 3125, 3219, 3229, 3394, 3565], "q = (0, 1/2, 0)": [65, 83, 86, 102, 111, 131, 145, 164, 196, 210, 217, 234, 250, 284, 347, 410, 432, 452, 484, 525, 531, 563, 593, 621, 665, 719, 733, 763, 790, 797, 813, 864, 905, 934, 959, 1030, 1067, 1143, 1258, 1333, 1407, 1442, 1473, 1532, 1624, 1658, 1667, 1701, 1744, 3137, 3219, 3230, 3397, 3563], "q = (1/2, 0, 0)": [69, 91, 99, 109, 122, 130, 145, 173, 198, 206, 219, 234, 245, 268, 349, 409, 432, 452, 491, 523, 534, 570, 581, 630, 670, 712, 722, 767, 789, 795, 810, 871, 895, 925, 960, 1030, 1065, 1143, 1257, 1328, 1401, 1450, 1471, 1538, 1624, 1652, 1673, 1699, 1769, 3130, 3220, 3225, 3400, 3565], "q = (1/2, 1/2, 0)": [75, 81, 89, 105, 118, 126, 142, 168, 185, 211, 235, 240, 247, 268, 373, 382, 422, 462, 476, 523, 558, 561, 591, 625, 662, 709, 721, 765, 782, 796, 810, 870, 901, 925, 952, 1028, 1067, 1146, 1258, 1328, 1398, 1452, 1473, 1535, 1624, 1652, 1667, 1710, 1753, 3128, 3220, 3224, 3397, 3565], "q = (0, 1/2, 1/2)": [76, 83, 86, 100, 116, 126, 140, 178, 178, 202, 232, 239, 249, 279, 350, 408, 429, 454, 483, 523, 531, 572, 581, 620, 668, 717, 727, 763, 785, 805, 812, 864, 894, 933, 959, 1031, 1065, 1145, 1258, 1329, 1401, 1445, 1474, 1534, 1633, 1649, 1689, 1702, 1751, 3130, 3220, 3230, 3404, 3561], "q = (1/2, 0, 1/2)": [76, 79, 94, 100, 116, 134, 141, 180, 188, 202, 228, 234, 251, 280, 342, 404, 428, 443, 494, 523, 546, 571, 587, 618, 671, 708, 727, 766, 788, 794, 808, 866, 900, 926, 960, 1030, 1067, 1142, 1256, 1331, 1402, 1444, 1474, 1538, 1615, 1656, 1675, 1701, 1761, 3133, 3219, 3227, 3396, 3565]}, "dispersion_cm-1": {"(ζ, 0, 0)": {"ζ = 0": [0, 0, 0, 93, 110, 131, 145, 162, 195, 215, 223, 241, 265, 281, 365, 394, 425, 462, 473, 529, 551, 575, 590, 624, 663, 704, 744, 761, 788, 798, 812, 864, 902, 929, 953, 1030, 1069, 1143, 1258, 1335, 1401, 1445, 1470, 1536, 1632, 1641, 1668, 1703, 1776, 3129, 3220, 3226, 3400, 3563], "ζ = 1/4*": [43, 61, 88, 98, 109, 133, 142, 166, 190, 212, 225, 239, 248, 277, 356, 415, 422, 451, 484, 525, 545, 574, 584, 627, 666, 706, 735, 764, 788, 796, 811, 867, 899, 927, 957, 1030, 1067, 1143, 1257, 1331, 1402, 1447, 1470, 1537, 1628, 1647, 1670, 1701, 1773, 3130, 3220, 3226, 3400, 3564], "ζ = 1/2": [69, 91, 99, 109, 122, 130, 145, 173, 198, 206, 219, 234, 245, 268, 349, 409, 432, 452, 491, 523, 534, 570, 581, 630, 670, 712, 722, 767, 789, 795, 810, 871, 895, 925, 960, 1030, 1065, 1143, 1257, 1328, 1401, 1450, 1471, 1538, 1624, 1652, 1673, 1699, 1769, 3130, 3220, 3225, 3400, 3565]}, "(0, ζ, 0)": {"ζ = 0": [0, 0, 0, 93, 110, 128, 146, 163, 196, 215, 223, 240, 264, 283, 364, 394, 444, 460, 468, 528, 549, 574, 579, 626, 663, 706, 744, 763, 789, 796, 810, 864, 900, 936, 953, 1030, 1070, 1143, 1257, 1334, 1408, 1442, 1472, 1533, 1632, 1643, 1671, 1706, 1745, 3137, 3219, 3231, 3397, 3563], "ζ = 1/4*": [41, 51, 84, 97, 108, 121, 142, 164, 196, 211, 228, 235, 256, 284, 354, 403, 438, 455, 475, 526, 540, 567, 589, 622, 664, 712, 739, 763, 792, 795, 811, 864, 902, 935, 956, 1030, 1068, 1143, 1258, 1334, 1407, 1442, 1473, 1533, 1627, 1651, 1670, 1704, 1745, 3137, 3219, 3230, 3397, 3563], "ζ = 1/2": [65, 83, 86, 102, 111, 131, 145, 164, 196, 210, 217, 234, 250, 284, 347, 410, 432, 452, 484, 525, 531, 563, 593, 621, 665, 719, 733, 763, 790, 797, 813, 864, 905, 934, 959, 1030, 1067, 1143, 1258, 1333, 1407, 1442, 1473, 1532, 1624, 1658, 1667, 1701, 1744, 3137, 3219, 3230, 3397, 3563]}, "(0, 0, ζ)": {"ζ = 0": [0, 0, 0, 93, 110, 129, 146, 163, 198, 216, 224, 241, 263, 286, 368, 394, 426, 460, 471, 528, 548, 574, 603, 631, 665, 704, 744, 757, 789, 792, 810, 864, 895, 923, 952, 1030, 1070, 1143, 1257, 1334, 1393, 1442, 1475, 1537, 1632, 1662, 1689, 1705, 1772, 3120, 3220, 3250, 3409, 3558], "ζ = 1/4*": [20, 46, 71, 84, 114, 127, 143, 173, 198, 213, 224, 237, 255, 287, 371, 392, 426, 452, 473, 527, 551, 574, 593, 632, 667, 707, 740, 759, 782, 798, 813, 864, 895, 923, 952, 1031, 1068, 1144, 1257, 1332, 1393, 1443, 1476, 1537, 1631, 1661, 1691, 1704, 1772, 3120, 3220, 3247, 3410, 3558], "ζ = 1/2": [41, 52, 67, 106, 124, 129, 142, 186, 193, 208, 222, 235, 251, 284, 371, 392, 429, 442, 477, 527, 552, 574, 587, 632, 670, 709, 736, 760, 780, 799, 816, 863, 895, 923, 952, 1032, 1067, 1146, 1257, 1330, 1393, 1443, 1477, 1538, 1631, 1661, 1694, 1702, 1772, 3121, 3220, 3245, 3411, 3558]}}, "density_of_states": {"bin_width_cm-1": 200, "percent_of_modes": [17, 12, 14, 13, 10, 6, 5, 6, 9, 0, 0, 0, 0, 0, 0, 2, 5, 3]}, "mean_frequency_cm-1": 977, "mean_frequency_by_element_cm-1": {"Li": 442, "C": 941, "O": 477, "N": 777, "H": 1701}, "debye_temperature_of_the_mean_frequency_K": 1875, "widest_gap_cm-1": 1326, "branch_groups": [{"branches": 14, "range_cm-1": [0, 290], "kinetic_energy_percent": {"O": 59, "C": 19, "N": 15}}, {"branches": 1, "range_cm-1": [342, 373], "kinetic_energy_percent": {"O": 62, "Li": 18, "C": 14}}, {"branches": 4, "range_cm-1": [382, 497], "kinetic_energy_percent": {"Li": 42, "O": 35}}, {"branches": 4, "range_cm-1": [521, 605], "kinetic_energy_percent": {"C": 33, "O": 22, "H": 21, "Li": 15}}, {"branches": 1, "range_cm-1": [618, 635], "kinetic_energy_percent": {"O": 35, "C": 29, "H": 19, "N": 12}}, {"branches": 1, "range_cm-1": [661, 673], "kinetic_energy_percent": {"O": 37, "C": 34, "H": 15}}, {"branches": 2, "range_cm-1": [703, 745], "kinetic_energy_percent": {"H": 58, "C": 34}}, {"branches": 1, "range_cm-1": [757, 767], "kinetic_energy_percent": {"C": 68, "N": 16}}, {"branches": 3, "range_cm-1": [780, 816], "kinetic_energy_percent": {"C": 39, "H": 34, "O": 25}}, {"branches": 1, "range_cm-1": [862, 871], "kinetic_energy_percent": {"C": 49, "H": 48}}, {"branches": 1, "range_cm-1": [893, 905], "kinetic_energy_percent": {"H": 88}}, {"branches": 2, "range_cm-1": [923, 960], "kinetic_energy_percent": {"H": 50, "N": 22, "C": 20}}, {"branches": 1, "range_cm-1": [1028, 1032], "kinetic_energy_percent": {"N": 39, "C": 37, "H": 12, "O": 12}}, {"branches": 1, "range_cm-1": [1065, 1070], "kinetic_energy_percent": {"N": 43, "H": 28, "C": 18, "O": 11}}, {"branches": 1, "range_cm-1": [1142, 1146], "kinetic_energy_percent": {"H": 48, "C": 30, "N": 14}}, {"branches": 1, "range_cm-1": [1256, 1258], "kinetic_energy_percent": {"C": 56, "N": 26, "H": 17}}, {"branches": 1, "range_cm-1": [1328, 1335], "kinetic_energy_percent": {"H": 51, "C": 36}}, {"branches": 1, "range_cm-1": [1393, 1415], "kinetic_energy_percent": {"C": 54, "O": 39}}, {"branches": 1, "range_cm-1": [1440, 1452], "kinetic_energy_percent": {"C": 55, "H": 23, "N": 13}}, {"branches": 1, "range_cm-1": [1469, 1477], "kinetic_energy_percent": {"H": 53, "C": 24, "N": 13}}, {"branches": 1, "range_cm-1": [1532, 1539], "kinetic_energy_percent": {"C": 42, "N": 31, "H": 18}}, {"branches": 4, "range_cm-1": [1615, 1713], "kinetic_energy_percent": {"C": 56, "H": 28, "O": 14}}, {"branches": 1, "range_cm-1": [1740, 1794], "kinetic_energy_percent": {"C": 59, "O": 21, "H": 13}}, {"branches": 1, "range_cm-1": [3120, 3150], "kinetic_energy_percent": {"H": 92}}, {"branches": 2, "range_cm-1": [3219, 3256], "kinetic_energy_percent": {"H": 92}}, {"branches": 1, "range_cm-1": [3394, 3416], "kinetic_energy_percent": {"H": 94}}, {"branches": 1, "range_cm-1": [3557, 3571], "kinetic_energy_percent": {"H": 94}}], "zero_point_energy_meV_per_atom": 181.8, "vibrational_free_energy_meV_per_atom": {"50 K": 182, "100 K": 181, "200 K": 175, "298 K": 165, "600 K": 114, "1000 K": 6}, "vibrational_entropy_J_per_K_mol_atoms": {"50 K": 1.0, "100 K": 3.2, "200 K": 7.5, "298 K": 11.3, "600 K": 21.1, "1000 K": 30.7}, "isochoric_heat_capacity_J_per_K_mol_atoms": {"50 K": 2.0, "100 K": 4.5, "200 K": 8.1, "298 K": 11.1, "600 K": 16.9, "1000 K": 20.4}, "isochoric_specific_heat_at_298_K_J_per_g_K": 1.11, "mean_on_site_force_constant_N_per_m": {"Li": 88, "C": 854, "O": 466, "N": 819, "H": 248}, "rms_displacement_along_one_axis_at_298_K_Å": null, "rms_displacement_along_one_axis_at_0_K_Å": null, "rms_displacement_by_axis_at_298_K_Å": null}, "structure": {"cell": {"a": 4.912, "b": 5.221, "c": 6.661, "alpha": 88.79, "beta": 78.18, "gamma": 78.93}, "sites": [["Li", "1a", 0.0007, 0.0003, 0.0029], ["C", "1a", 0.3885, 0.2966, 0.741], ["C", "1a", 0.6463, 0.2141, 0.387], ["C", "1a", 0.7614, 0.5241, 0.6031], ["C", "1a", 0.8115, 0.4026, 0.4173], ["C", "1a", 0.9214, 0.7272, 0.6542], ["O", "1a", 0.1267, 0.7713, 0.5199], ["O", "1a", 0.1964, 0.2592, 0.8818], ["O", "1a", 0.3054, 0.7877, 0.1178], ["O", "1a", 0.6753, 0.0913, 0.2235], ["O", "1a", 0.8339, 0.8317, 0.8277], ["N", "1a", 0.4446, 0.1701, 0.5542], ["N", "1a", 0.5569, 0.4699, 0.7596], ["H", "1a", 0.232, 0.7457, 0.2608], ["H", "1a", 0.3216, 0.0331, 0.5415], ["H", "1a", 0.4466, 0.8915, 0.1306], ["H", "1a", 0.5104, 0.5739, 0.8962], ["H", "1a", 0.9727, 0.4434, 0.2906]], "relaxed_in": "r²SCAN+rVV10", "starting_structure": "a measured one from the Crystallography Open Database"}, "ground_state": {"method": "r²SCAN+rVV10", "program": "dft", "energy_above_hull_meV_per_atom": 84, "magnetic_order": "none"}, "notes_on_the_results": {"notes": ["No mode is imaginary at the wavevectors that were calculated. Between them the interpolation dips to 30i cm⁻¹ in a few modes, which is probably its own error. Calculated directly at q = (1/5, −1/5, 1/5), where it gave 30i, the lowest mode is 22 cm⁻¹.", "The zone's boundary is listed only where a wave doubles the cell. The softest mode there has 56% of its kinetic energy on O, 22% on C and 15% on N.", "The displacements are unsettled and may be far off, and the sums at 50 to 200 K are less sure than the rest, since they rest on the longest waves, which the interpolation makes too soft."]}, "run_times": {"this_property": ["r²SCAN+rVV10 single point, 542 runs: from 4 s (18 atoms, 96 k-points) to 39 s (90 atoms, 24 k-points) on 16 vCPUs (AMD EPYC), summing to 96 min.", "r²SCAN DFPT permittivity and Born charges with their ground state (18 atoms, 60 k-points, further k-points of its own for the field's response): 13 s on 16 vCPUs (AMD EPYC).", "phonopy, phonon spectrum and thermal properties from given force constants (18 atoms): 11 s on 4 vCPUs (AMD EPYC).", "phonopy, phonon density of states from given force constants (18 atoms): 11 s on 4 vCPUs (Intel Xeon).", "phonopy, phonon dispersion from given force constants (18 atoms): 2 s on 4 vCPUs (Intel Xeon).", "Together these used 26 vCPU-hours."]}}